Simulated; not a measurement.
{"series": "A molecule breaks one of a surface atom's bonds (the etchant: PF₃; the proton's relay: none; the surface: α-cristobalite SiO₂(101) with 4.9 single silanols per nm²; the site: 1; the atom's end groups at first: F; the kind of bond: one to the solid; the earlier steps' gas: HF)", "what_changes": "the number of earlier steps on that atom", "about": "These values are gathered from the members' own records, and the series may have further members that aren't given here. A pair of members is compared in the methods that have both. The methods disagree on it if two put it in opposite orders, each by more than any stated margin, and it's otherwise too close to tell if one is within that margin. Signs are counted likewise. A percentage is null where the mean size is within the margin. Agreement between methods doesn't show that they're right.", "quantities": [{"quantity": "the barrier from the lowest earlier minimum on the surface to the saddle, in eV", "methods_and_checks": [{"for": ["0, (*O)₃SiF, bond to *O (a back bond)", "1, (*O)₂SiF₂, bond to *O (a back bond)"], "about": "Plane-wave PAW DFT on slabs in VASP 6.6.1, with no zero-point terms. A learned potential proposed the structures, r²SCAN+rVV10 converged them, and any other method is a single point on those. Where 17 saddles from the same search were set against experiments, mostly for small molecules on silicon and metals, r²SCAN+rVV10's energy from the gas was off by 0.38 eV on average (70% of their mean size), and too low in 16. Against seven measured activation energies of eliminations from silanes, halodisilanes and germanes in the gas, r²SCAN+rVV10 with zero-point terms was off by 0.18 eV on average (8%), and missed our mark on the changes between like reactions (0.28 eV off, or about 100% of their mean size). On those molecules ωB97M-V (7%) and CCSD(T) (5%) met our marks. The highest step of one atom's removal didn't predict the measured activation energies of eight whole etches of Si and SiO₂, and missed our mark. Three of those, all by halogens or their atoms, had a stage for which no path to a stable product was found, and the other five were off by 0.8 eV on average (about 80%). These checks, and any counts of repeated searches, are from calculations in our DFT code, another code. The quickest 26 of 28 steps that were searched afresh in both codes had the same sort of outcome, though in one a search found only a part of the path. Their r²SCAN+rVV10 barriers and other energies differed by a mean 0.018 eV (under 2%), and by at most 0.05 eV but for two reaction energies (0.13 and 0.28 eV), whose searches probably found different products. The other 2 weren't compared. RPBE has no dispersion term, so can put a state that dispersion binds, as it does a large adsorbed molecule, far too high. The methods' agreement is therefore also counted without it. A value “on a cluster” is a hybrid's on the slab, corrected to the named method on a cluster that is cut from it, and so isn't independent of that hybrid's."}, {"for": ["2, (*O)SiF₃, bond to *O (a back bond)"], "about": "Plane-wave PAW DFT on slabs in VASP 6.6.1, with no zero-point terms. A learned potential proposed the structures, r²SCAN+rVV10 converged them, and any other method is a single point on those. Where 17 saddles from the same search were set against experiments, mostly for small molecules on silicon and metals, r²SCAN+rVV10's energy from the gas was off by 0.38 eV on average (70% of their mean size), and too low in 16. Against seven measured activation energies of eliminations from silanes, halodisilanes and germanes in the gas, r²SCAN+rVV10 with zero-point terms was off by 0.18 eV on average (8%), and missed our mark on the changes between like reactions (0.28 eV off, or about 100% of their mean size). On those molecules ωB97M-V (7%) and CCSD(T) (5%) met our marks. The highest step of one atom's removal didn't predict the measured activation energies of eight whole etches of Si and SiO₂, and missed our mark. Three of those, all by halogens or their atoms, had a stage for which no path to a stable product was found, and the other five were off by 0.8 eV on average (about 80%). These checks, and any counts of repeated searches, are from calculations in our DFT code, another code. The quickest 26 of 28 steps that were searched afresh in both codes had the same sort of outcome, though in one a search found only a part of the path. Their r²SCAN+rVV10 barriers and other energies differed by a mean 0.018 eV (under 2%), and by at most 0.05 eV but for two reaction energies (0.13 and 0.28 eV), whose searches probably found different products. The other 2 weren't compared. RPBE has no dispersion term, so can put a state that dispersion binds, as it does a large adsorbed molecule, far too high. The methods' agreement is therefore also counted without it."}], "members": [{"member": "0, (*O)₃SiF, bond to *O (a back bond)", "r²SCAN+rVV10": 2.05, "CCSD(T) on a cluster": 2.34, "HSE06-D3(BJ)": 2.23, "rev-vdW-DF2": 1.92, "RPBE": 2.35, "ωB97M-V on a cluster": 2.13}, {"member": "1, (*O)₂SiF₂, bond to *O (a back bond)", "r²SCAN+rVV10": 1.9, "HSE06-D3(BJ)": 2.1, "rev-vdW-DF2": 1.81, "RPBE": 2.41, "ωB97M-V on a cluster": 1.97}, {"member": "2, (*O)SiF₃, bond to *O (a back bond)", "note": "No path was found."}], "agreement": {"margin": 0.03, "all methods but CCSD(T) on a cluster and RPBE and ωB97M-V on a cluster": {"on_each_member's_sign": {"agree": 2, "disagree": 0}, "on_each_pair's_order": {"agree": 1, "disagree": 0}}, "all methods": {"on_each_member's_sign": {"agree": 2, "disagree": 0}, "on_each_pair's_order": {"agree": 0, "disagree": 1}}, "HSE06-D3(BJ) against r²SCAN+rVV10": {"on_each_member's_sign": {"agree": 2, "disagree": 0}, "on_each_pair's_order": {"agree": 1, "disagree": 0}, "mean_difference": 0.19, "mean_absolute_difference_as_percent_of_the_mean_size": 9.6, "mean_absolute_difference_in_changes_between_members_as_percent_of_their_mean_size": 13.3}, "rev-vdW-DF2 against r²SCAN+rVV10": {"on_each_member's_sign": {"agree": 2, "disagree": 0}, "on_each_pair's_order": {"agree": 1, "disagree": 0}, "mean_difference": -0.11, "mean_absolute_difference_as_percent_of_the_mean_size": 5.6, "mean_absolute_difference_in_changes_between_members_as_percent_of_their_mean_size": 26.7}, "RPBE against r²SCAN+rVV10": {"on_each_member's_sign": {"agree": 2, "disagree": 0}, "on_each_pair's_order": {"agree": 0, "disagree": 1}, "mean_difference": 0.405, "mean_absolute_difference_as_percent_of_the_mean_size": 20.5, "mean_absolute_difference_in_changes_between_members_as_percent_of_their_mean_size": 140.0}, "ωB97M-V on a cluster against r²SCAN+rVV10": {"on_each_member's_sign": {"agree": 2, "disagree": 0}, "on_each_pair's_order": {"agree": 1, "disagree": 0}, "mean_difference": 0.075, "mean_absolute_difference_as_percent_of_the_mean_size": 3.8, "mean_absolute_difference_in_changes_between_members_as_percent_of_their_mean_size": 6.7}}}, {"quantity": "the largest rise on the whole way from the reactants to the products, any desorption included, in eV", "methods_and_checks": [{"for": ["0, (*O)₃SiF, bond to *O (a back bond)", "1, (*O)₂SiF₂, bond to *O (a back bond)"], "about": "Plane-wave PAW DFT on slabs in VASP 6.6.1, with no zero-point terms. A learned potential proposed the structures, r²SCAN+rVV10 converged them, and any other method is a single point on those. Where 17 saddles from the same search were set against experiments, mostly for small molecules on silicon and metals, r²SCAN+rVV10's energy from the gas was off by 0.38 eV on average (70% of their mean size), and too low in 16. Against seven measured activation energies of eliminations from silanes, halodisilanes and germanes in the gas, r²SCAN+rVV10 with zero-point terms was off by 0.18 eV on average (8%), and missed our mark on the changes between like reactions (0.28 eV off, or about 100% of their mean size). On those molecules ωB97M-V (7%) and CCSD(T) (5%) met our marks. The highest step of one atom's removal didn't predict the measured activation energies of eight whole etches of Si and SiO₂, and missed our mark. Three of those, all by halogens or their atoms, had a stage for which no path to a stable product was found, and the other five were off by 0.8 eV on average (about 80%). These checks, and any counts of repeated searches, are from calculations in our DFT code, another code. The quickest 26 of 28 steps that were searched afresh in both codes had the same sort of outcome, though in one a search found only a part of the path. Their r²SCAN+rVV10 barriers and other energies differed by a mean 0.018 eV (under 2%), and by at most 0.05 eV but for two reaction energies (0.13 and 0.28 eV), whose searches probably found different products. The other 2 weren't compared. RPBE has no dispersion term, so can put a state that dispersion binds, as it does a large adsorbed molecule, far too high. The methods' agreement is therefore also counted without it. A value “on a cluster” is a hybrid's on the slab, corrected to the named method on a cluster that is cut from it, and so isn't independent of that hybrid's."}, {"for": ["2, (*O)SiF₃, bond to *O (a back bond)"], "about": "Plane-wave PAW DFT on slabs in VASP 6.6.1, with no zero-point terms. A learned potential proposed the structures, r²SCAN+rVV10 converged them, and any other method is a single point on those. Where 17 saddles from the same search were set against experiments, mostly for small molecules on silicon and metals, r²SCAN+rVV10's energy from the gas was off by 0.38 eV on average (70% of their mean size), and too low in 16. Against seven measured activation energies of eliminations from silanes, halodisilanes and germanes in the gas, r²SCAN+rVV10 with zero-point terms was off by 0.18 eV on average (8%), and missed our mark on the changes between like reactions (0.28 eV off, or about 100% of their mean size). On those molecules ωB97M-V (7%) and CCSD(T) (5%) met our marks. The highest step of one atom's removal didn't predict the measured activation energies of eight whole etches of Si and SiO₂, and missed our mark. Three of those, all by halogens or their atoms, had a stage for which no path to a stable product was found, and the other five were off by 0.8 eV on average (about 80%). These checks, and any counts of repeated searches, are from calculations in our DFT code, another code. The quickest 26 of 28 steps that were searched afresh in both codes had the same sort of outcome, though in one a search found only a part of the path. Their r²SCAN+rVV10 barriers and other energies differed by a mean 0.018 eV (under 2%), and by at most 0.05 eV but for two reaction energies (0.13 and 0.28 eV), whose searches probably found different products. The other 2 weren't compared. RPBE has no dispersion term, so can put a state that dispersion binds, as it does a large adsorbed molecule, far too high. The methods' agreement is therefore also counted without it."}], "members": [{"member": "0, (*O)₃SiF, bond to *O (a back bond)", "r²SCAN+rVV10": 2.05, "CCSD(T) on a cluster": 2.34, "HSE06-D3(BJ)": 2.23, "rev-vdW-DF2": 1.92, "RPBE": 2.49, "ωB97M-V on a cluster": 2.13}, {"member": "1, (*O)₂SiF₂, bond to *O (a back bond)", "r²SCAN+rVV10": 1.9, "HSE06-D3(BJ)": 2.1, "rev-vdW-DF2": 1.81, "RPBE": 2.54, "ωB97M-V on a cluster": 1.97}, {"member": "2, (*O)SiF₃, bond to *O (a back bond)", "note": "No path was found."}], "agreement": {"margin": 0.03, "all methods but CCSD(T) on a cluster and RPBE and ωB97M-V on a cluster": {"on_each_member's_sign": {"agree": 2, "disagree": 0}, "on_each_pair's_order": {"agree": 1, "disagree": 0}}, "all methods": {"on_each_member's_sign": {"agree": 2, "disagree": 0}, "on_each_pair's_order": {"agree": 0, "disagree": 1}}, "HSE06-D3(BJ) against r²SCAN+rVV10": {"on_each_member's_sign": {"agree": 2, "disagree": 0}, "on_each_pair's_order": {"agree": 1, "disagree": 0}, "mean_difference": 0.19, "mean_absolute_difference_as_percent_of_the_mean_size": 9.6, "mean_absolute_difference_in_changes_between_members_as_percent_of_their_mean_size": 13.3}, "rev-vdW-DF2 against r²SCAN+rVV10": {"on_each_member's_sign": {"agree": 2, "disagree": 0}, "on_each_pair's_order": {"agree": 1, "disagree": 0}, "mean_difference": -0.11, "mean_absolute_difference_as_percent_of_the_mean_size": 5.6, "mean_absolute_difference_in_changes_between_members_as_percent_of_their_mean_size": 26.7}, "RPBE against r²SCAN+rVV10": {"on_each_member's_sign": {"agree": 2, "disagree": 0}, "on_each_pair's_order": {"agree": 0, "disagree": 1}, "mean_difference": 0.54, "mean_absolute_difference_as_percent_of_the_mean_size": 27.3, "mean_absolute_difference_in_changes_between_members_as_percent_of_their_mean_size": 133.3}, "ωB97M-V on a cluster against r²SCAN+rVV10": {"on_each_member's_sign": {"agree": 2, "disagree": 0}, "on_each_pair's_order": {"agree": 1, "disagree": 0}, "mean_difference": 0.075, "mean_absolute_difference_as_percent_of_the_mean_size": 3.8, "mean_absolute_difference_in_changes_between_members_as_percent_of_their_mean_size": 6.7}}}, {"quantity": "the saddle's energy from the gas, in eV", "methods_and_checks": [{"for": ["0, (*O)₃SiF, bond to *O (a back bond)", "1, (*O)₂SiF₂, bond to *O (a back bond)"], "about": "Plane-wave PAW DFT on slabs in VASP 6.6.1, with no zero-point terms. A learned potential proposed the structures, r²SCAN+rVV10 converged them, and any other method is a single point on those. Where 17 saddles from the same search were set against experiments, mostly for small molecules on silicon and metals, r²SCAN+rVV10's energy from the gas was off by 0.38 eV on average (70% of their mean size), and too low in 16. Against seven measured activation energies of eliminations from silanes, halodisilanes and germanes in the gas, r²SCAN+rVV10 with zero-point terms was off by 0.18 eV on average (8%), and missed our mark on the changes between like reactions (0.28 eV off, or about 100% of their mean size). On those molecules ωB97M-V (7%) and CCSD(T) (5%) met our marks. The highest step of one atom's removal didn't predict the measured activation energies of eight whole etches of Si and SiO₂, and missed our mark. Three of those, all by halogens or their atoms, had a stage for which no path to a stable product was found, and the other five were off by 0.8 eV on average (about 80%). These checks, and any counts of repeated searches, are from calculations in our DFT code, another code. The quickest 26 of 28 steps that were searched afresh in both codes had the same sort of outcome, though in one a search found only a part of the path. Their r²SCAN+rVV10 barriers and other energies differed by a mean 0.018 eV (under 2%), and by at most 0.05 eV but for two reaction energies (0.13 and 0.28 eV), whose searches probably found different products. The other 2 weren't compared. RPBE has no dispersion term, so can put a state that dispersion binds, as it does a large adsorbed molecule, far too high. The methods' agreement is therefore also counted without it. A value “on a cluster” is a hybrid's on the slab, corrected to the named method on a cluster that is cut from it, and so isn't independent of that hybrid's."}, {"for": ["2, (*O)SiF₃, bond to *O (a back bond)"], "about": "Plane-wave PAW DFT on slabs in VASP 6.6.1, with no zero-point terms. A learned potential proposed the structures, r²SCAN+rVV10 converged them, and any other method is a single point on those. Where 17 saddles from the same search were set against experiments, mostly for small molecules on silicon and metals, r²SCAN+rVV10's energy from the gas was off by 0.38 eV on average (70% of their mean size), and too low in 16. Against seven measured activation energies of eliminations from silanes, halodisilanes and germanes in the gas, r²SCAN+rVV10 with zero-point terms was off by 0.18 eV on average (8%), and missed our mark on the changes between like reactions (0.28 eV off, or about 100% of their mean size). On those molecules ωB97M-V (7%) and CCSD(T) (5%) met our marks. The highest step of one atom's removal didn't predict the measured activation energies of eight whole etches of Si and SiO₂, and missed our mark. Three of those, all by halogens or their atoms, had a stage for which no path to a stable product was found, and the other five were off by 0.8 eV on average (about 80%). These checks, and any counts of repeated searches, are from calculations in our DFT code, another code. The quickest 26 of 28 steps that were searched afresh in both codes had the same sort of outcome, though in one a search found only a part of the path. Their r²SCAN+rVV10 barriers and other energies differed by a mean 0.018 eV (under 2%), and by at most 0.05 eV but for two reaction energies (0.13 and 0.28 eV), whose searches probably found different products. The other 2 weren't compared. RPBE has no dispersion term, so can put a state that dispersion binds, as it does a large adsorbed molecule, far too high. The methods' agreement is therefore also counted without it."}], "members": [{"member": "0, (*O)₃SiF, bond to *O (a back bond)", "r²SCAN+rVV10": 1.74, "CCSD(T) on a cluster": 2.05, "HSE06-D3(BJ)": 1.92, "rev-vdW-DF2": 1.66, "RPBE": 2.49, "ωB97M-V on a cluster": 1.83}, {"member": "1, (*O)₂SiF₂, bond to *O (a back bond)", "r²SCAN+rVV10": 1.59, "HSE06-D3(BJ)": 1.8, "rev-vdW-DF2": 1.57, "RPBE": 2.54, "ωB97M-V on a cluster": 1.69}, {"member": "2, (*O)SiF₃, bond to *O (a back bond)", "note": "No path was found."}], "agreement": {"margin": 0.03, "all methods but CCSD(T) on a cluster and RPBE and ωB97M-V on a cluster": {"on_each_member's_sign": {"agree": 2, "disagree": 0}, "on_each_pair's_order": {"agree": 1, "disagree": 0}}, "all methods": {"on_each_member's_sign": {"agree": 2, "disagree": 0}, "on_each_pair's_order": {"agree": 0, "disagree": 1}}, "HSE06-D3(BJ) against r²SCAN+rVV10": {"on_each_member's_sign": {"agree": 2, "disagree": 0}, "on_each_pair's_order": {"agree": 1, "disagree": 0}, "mean_difference": 0.195, "mean_absolute_difference_as_percent_of_the_mean_size": 11.7, "mean_absolute_difference_in_changes_between_members_as_percent_of_their_mean_size": 20.0}, "rev-vdW-DF2 against r²SCAN+rVV10": {"on_each_member's_sign": {"agree": 2, "disagree": 0}, "on_each_pair's_order": {"agree": 1, "disagree": 0}, "mean_difference": -0.05, "mean_absolute_difference_as_percent_of_the_mean_size": 3.0, "mean_absolute_difference_in_changes_between_members_as_percent_of_their_mean_size": 40.0}, "RPBE against r²SCAN+rVV10": {"on_each_member's_sign": {"agree": 2, "disagree": 0}, "on_each_pair's_order": {"agree": 0, "disagree": 1}, "mean_difference": 0.85, "mean_absolute_difference_as_percent_of_the_mean_size": 51.1, "mean_absolute_difference_in_changes_between_members_as_percent_of_their_mean_size": 133.3}, "ωB97M-V on a cluster against r²SCAN+rVV10": {"on_each_member's_sign": {"agree": 2, "disagree": 0}, "on_each_pair's_order": {"agree": 1, "disagree": 0}, "mean_difference": 0.095, "mean_absolute_difference_as_percent_of_the_mean_size": 5.7, "mean_absolute_difference_in_changes_between_members_as_percent_of_their_mean_size": 6.7}}}, {"quantity": "the adsorption energy, in eV", "methods_and_checks": ["Plane-wave PAW DFT on slabs in VASP 6.6.1, with no zero-point terms. A learned potential proposed the structures, r²SCAN+rVV10 converged them, and any other method is a single point on those. Where 17 saddles from the same search were set against experiments, mostly for small molecules on silicon and metals, r²SCAN+rVV10's energy from the gas was off by 0.38 eV on average (70% of their mean size), and too low in 16. Against seven measured activation energies of eliminations from silanes, halodisilanes and germanes in the gas, r²SCAN+rVV10 with zero-point terms was off by 0.18 eV on average (8%), and missed our mark on the changes between like reactions (0.28 eV off, or about 100% of their mean size). On those molecules ωB97M-V (7%) and CCSD(T) (5%) met our marks. The highest step of one atom's removal didn't predict the measured activation energies of eight whole etches of Si and SiO₂, and missed our mark. Three of those, all by halogens or their atoms, had a stage for which no path to a stable product was found, and the other five were off by 0.8 eV on average (about 80%). These checks, and any counts of repeated searches, are from calculations in our DFT code, another code. The quickest 26 of 28 steps that were searched afresh in both codes had the same sort of outcome, though in one a search found only a part of the path. Their r²SCAN+rVV10 barriers and other energies differed by a mean 0.018 eV (under 2%), and by at most 0.05 eV but for two reaction energies (0.13 and 0.28 eV), whose searches probably found different products. The other 2 weren't compared. RPBE has no dispersion term, so can put a state that dispersion binds, as it does a large adsorbed molecule, far too high. The methods' agreement is therefore also counted without it. A value “on a cluster” is a hybrid's on the slab, corrected to the named method on a cluster that is cut from it, and so isn't independent of that hybrid's."], "members": [{"member": "0, (*O)₃SiF, bond to *O (a back bond)", "r²SCAN+rVV10": -0.31, "CCSD(T) on a cluster": -0.29, "HSE06-D3(BJ)": -0.31, "rev-vdW-DF2": -0.26, "RPBE": 0.14, "ωB97M-V on a cluster": -0.3}, {"member": "1, (*O)₂SiF₂, bond to *O (a back bond)", "r²SCAN+rVV10": -0.31, "HSE06-D3(BJ)": -0.3, "rev-vdW-DF2": -0.24, "RPBE": 0.13, "ωB97M-V on a cluster": -0.28}], "agreement": {"margin": 0.03, "all methods but CCSD(T) on a cluster and RPBE and ωB97M-V on a cluster": {"on_each_member's_sign": {"agree": 2, "disagree": 0}, "on_each_pair's_order": {"agree": 0, "disagree": 0, "too_close_to_tell": 1}}, "all methods": {"on_each_member's_sign": {"agree": 0, "disagree": 2}, "on_each_pair's_order": {"agree": 0, "disagree": 0, "too_close_to_tell": 1}}, "HSE06-D3(BJ) against r²SCAN+rVV10": {"on_each_member's_sign": {"agree": 2, "disagree": 0}, "on_each_pair's_order": {"agree": 0, "disagree": 0, "too_close_to_tell": 1}, "mean_difference": 0.005, "mean_absolute_difference_as_percent_of_the_mean_size": 1.6, "mean_absolute_difference_in_changes_between_members_as_percent_of_their_mean_size": null}, "rev-vdW-DF2 against r²SCAN+rVV10": {"on_each_member's_sign": {"agree": 2, "disagree": 0}, "on_each_pair's_order": {"agree": 0, "disagree": 0, "too_close_to_tell": 1}, "mean_difference": 0.06, "mean_absolute_difference_as_percent_of_the_mean_size": 19.4, "mean_absolute_difference_in_changes_between_members_as_percent_of_their_mean_size": null}, "RPBE against r²SCAN+rVV10": {"on_each_member's_sign": {"agree": 0, "disagree": 2}, "on_each_pair's_order": {"agree": 0, "disagree": 0, "too_close_to_tell": 1}, "mean_difference": 0.445, "mean_absolute_difference_as_percent_of_the_mean_size": 143.5, "mean_absolute_difference_in_changes_between_members_as_percent_of_their_mean_size": null}, "ωB97M-V on a cluster against r²SCAN+rVV10": {"on_each_member's_sign": {"agree": 2, "disagree": 0}, "on_each_pair's_order": {"agree": 0, "disagree": 0, "too_close_to_tell": 1}, "mean_difference": 0.02, "mean_absolute_difference_as_percent_of_the_mean_size": 6.5, "mean_absolute_difference_in_changes_between_members_as_percent_of_their_mean_size": null}}}, {"quantity": "the reaction energy, in eV", "methods_and_checks": [{"for": ["0, (*O)₃SiF, bond to *O (a back bond)", "1, (*O)₂SiF₂, bond to *O (a back bond)"], "about": "Plane-wave PAW DFT on slabs in VASP 6.6.1, with no zero-point terms. A learned potential proposed the structures, r²SCAN+rVV10 converged them, and any other method is a single point on those. Where 17 saddles from the same search were set against experiments, mostly for small molecules on silicon and metals, r²SCAN+rVV10's energy from the gas was off by 0.38 eV on average (70% of their mean size), and too low in 16. Against seven measured activation energies of eliminations from silanes, halodisilanes and germanes in the gas, r²SCAN+rVV10 with zero-point terms was off by 0.18 eV on average (8%), and missed our mark on the changes between like reactions (0.28 eV off, or about 100% of their mean size). On those molecules ωB97M-V (7%) and CCSD(T) (5%) met our marks. The highest step of one atom's removal didn't predict the measured activation energies of eight whole etches of Si and SiO₂, and missed our mark. Three of those, all by halogens or their atoms, had a stage for which no path to a stable product was found, and the other five were off by 0.8 eV on average (about 80%). These checks, and any counts of repeated searches, are from calculations in our DFT code, another code. The quickest 26 of 28 steps that were searched afresh in both codes had the same sort of outcome, though in one a search found only a part of the path. Their r²SCAN+rVV10 barriers and other energies differed by a mean 0.018 eV (under 2%), and by at most 0.05 eV but for two reaction energies (0.13 and 0.28 eV), whose searches probably found different products. The other 2 weren't compared. RPBE has no dispersion term, so can put a state that dispersion binds, as it does a large adsorbed molecule, far too high. The methods' agreement is therefore also counted without it. A value “on a cluster” is a hybrid's on the slab, corrected to the named method on a cluster that is cut from it, and so isn't independent of that hybrid's."}, {"for": ["2, (*O)SiF₃, bond to *O (a back bond)"], "about": "Plane-wave PAW DFT on slabs in VASP 6.6.1, with no zero-point terms. A learned potential proposed the structures, r²SCAN+rVV10 converged them, and any other method is a single point on those. Where 17 saddles from the same search were set against experiments, mostly for small molecules on silicon and metals, r²SCAN+rVV10's energy from the gas was off by 0.38 eV on average (70% of their mean size), and too low in 16. Against seven measured activation energies of eliminations from silanes, halodisilanes and germanes in the gas, r²SCAN+rVV10 with zero-point terms was off by 0.18 eV on average (8%), and missed our mark on the changes between like reactions (0.28 eV off, or about 100% of their mean size). On those molecules ωB97M-V (7%) and CCSD(T) (5%) met our marks. The highest step of one atom's removal didn't predict the measured activation energies of eight whole etches of Si and SiO₂, and missed our mark. Three of those, all by halogens or their atoms, had a stage for which no path to a stable product was found, and the other five were off by 0.8 eV on average (about 80%). These checks, and any counts of repeated searches, are from calculations in our DFT code, another code. The quickest 26 of 28 steps that were searched afresh in both codes had the same sort of outcome, though in one a search found only a part of the path. Their r²SCAN+rVV10 barriers and other energies differed by a mean 0.018 eV (under 2%), and by at most 0.05 eV but for two reaction energies (0.13 and 0.28 eV), whose searches probably found different products. The other 2 weren't compared. RPBE has no dispersion term, so can put a state that dispersion binds, as it does a large adsorbed molecule, far too high. The methods' agreement is therefore also counted without it."}], "members": [{"member": "0, (*O)₃SiF, bond to *O (a back bond)", "r²SCAN+rVV10": 0.4, "CCSD(T) on a cluster": 0.53, "HSE06-D3(BJ)": 0.54, "rev-vdW-DF2": 0.62, "RPBE": 1.55, "ωB97M-V on a cluster": 0.52}, {"member": "1, (*O)₂SiF₂, bond to *O (a back bond)", "note": "It's to the lowest product found, which is at another bond or site than the path. The path's own is +0.29 eV in r²SCAN+rVV10.", "r²SCAN+rVV10": 0.0, "HSE06-D3(BJ)": 0.15, "rev-vdW-DF2": 0.18, "RPBE": 0.98}, {"member": "2, (*O)SiF₃, bond to *O (a back bond)", "r²SCAN+rVV10": 0.06, "HSE06-D3(BJ)": 0.08, "rev-vdW-DF2": 0.04, "RPBE": 0.03}], "agreement": {"margin": 0.03, "all methods but CCSD(T) on a cluster and RPBE and ωB97M-V on a cluster": {"on_each_member's_sign": {"agree": 2, "disagree": 0, "too_close_to_tell": 1}, "on_each_pair's_order": {"agree": 2, "disagree": 1}}, "all methods": {"on_each_member's_sign": {"agree": 1, "disagree": 0, "too_close_to_tell": 2}, "on_each_pair's_order": {"agree": 2, "disagree": 1}}, "HSE06-D3(BJ) against r²SCAN+rVV10": {"on_each_member's_sign": {"agree": 2, "disagree": 0, "too_close_to_tell": 1}, "on_each_pair's_order": {"agree": 2, "disagree": 1}, "mean_difference": 0.103, "mean_absolute_difference_as_percent_of_the_mean_size": 67.4, "mean_absolute_difference_in_changes_between_members_as_percent_of_their_mean_size": 32.5}, "rev-vdW-DF2 against r²SCAN+rVV10": {"on_each_member's_sign": {"agree": 2, "disagree": 0, "too_close_to_tell": 1}, "on_each_pair's_order": {"agree": 2, "disagree": 1}, "mean_difference": 0.127, "mean_absolute_difference_as_percent_of_the_mean_size": 91.3, "mean_absolute_difference_in_changes_between_members_as_percent_of_their_mean_size": 60.0}, "RPBE against r²SCAN+rVV10": {"on_each_member's_sign": {"agree": 1, "disagree": 0, "too_close_to_tell": 2}, "on_each_pair's_order": {"agree": 2, "disagree": 1}, "mean_difference": 0.7, "mean_absolute_difference_as_percent_of_the_mean_size": 469.6, "mean_absolute_difference_in_changes_between_members_as_percent_of_their_mean_size": 295.0}}}]}